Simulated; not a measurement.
{"formula": "Pu2Te4O11Cl2", "space_group": "P-1", "property": "magnetic ground state among collinear orders", "method": {"name": "r²SCAN", "program": "dft", "known_error": "On compounds of Ce, Yb and the actinides in our tests, it told rightly whether a magnet has a net moment or is an antiferromagnet in 29 of 41, and gave moments to 30 of 43 that have no magnetic order."}, "notes": ["The moments are spins alone, and a site's is that within a sphere whose radius is about 0.4 of its atom's shortest bond.", "A label such as Pu1 counts that element's sites, in the structure's order.", "The values with spin–orbit coupling rest on a further run, with no atom moved and the spins started along c. All the others leave it out. A small change in an actinide's spin doesn't show that the coupling matters little.", "A partly filled 5f shell has several states in r²SCAN, and a calculation can end in one that is up to 0.1 eV per atom above the lowest, with another gap and another ranking of the magnetic orders.", "The moments on plutonium are the spins alone, without the orbital moment, which opposes the spin and is usually as large or larger. The real moments on plutonium, and their order, may be quite different, or they may vanish.", "r²SCAN puts the filled 5f levels of plutonium too high and the empty ones too low, so the real gap may be much wider than r²SCAN's, as it was by 1.5 to 2 eV in our tests of three dioxides."], "caution": "Some of these results are doubtful; see the notes after them.", "values": {"magnetic_order": "ferromagnetic", "kind_of_order_is_decided_in_this_method": false, "net_moment_μB_per_formula_unit": 8.0, "magnetisation_T": 0.26, "site_moments_μB": {"Pu1": 3.48, "Pu2": 3.51}, "with_spin_orbit": {"sizes_of_spin_moments_μB": {"Pu": 3.33}, "net_spin_moment_μB_per_formula_unit": 7.69}, "without_it_on_the_same_k_points": {"sizes_of_spin_moments_μB": {"Pu": 3.5}, "net_spin_moment_μB_per_formula_unit": 8.0}, "list_of_orders": [{"order": "spins opposed in none of the Pu2–Pu2 pairs at 3.93 Å, all of the Pu1–Pu2 pairs at 4.28 Å, all of the Pu2–Pu2 pairs at 5.64 Å and all of the Pu1–Pu1 pairs at 8.69 Å", "energy_meV_per_magnetic_atom": -0.7}, {"order": "spins opposed in none of the Pu2–Pu2 pairs at 3.93 Å, all of the Pu1–Pu2 pairs at 4.28 Å, all of the Pu2–Pu2 pairs at 5.64 Å and none of the Pu1–Pu1 pairs at 8.69 Å", "energy_meV_per_magnetic_atom": -0.7}, {"order": "spins opposed in all of the Pu2–Pu2 pairs at 3.93 Å, all of the Pu1–Pu2 pairs at 4.28 Å, none of the Pu2–Pu2 pairs at 5.64 Å and all of the Pu1–Pu1 pairs at 8.69 Å", "energy_meV_per_magnetic_atom": -0.4}, {"order": "parallel spins", "energy_meV_per_magnetic_atom": 0}]}, "structure": {"cell": {"a": 8.091, "b": 9.66, "c": 10.562, "alpha": 110.47, "beta": 108.2, "gamma": 97.16}, "sites": [["Pu", "2i", 0.122, 0.3764, 0.3804], ["Pu", "2i", 0.3781, 0.1149, 0.1191], ["Te", "2i", -0.003, 0.2689, 0.9954], ["Te", "2i", 0.2027, 0.0359, 0.74], ["Te", "2i", 0.2553, 0.5048, 0.7889], ["Te", "2i", 0.4729, 0.749, 0.4436], ["Cl", "2i", 0.0955, 0.8632, 0.3712], ["Cl", "2i", 0.3543, 0.5933, 0.105], ["O", "2i", 0.057, 0.8432, 0.6762], ["O", "2i", 0.0767, 0.6098, 0.8365], ["O", "2i", 0.1085, 0.497, 0.6044], ["O", "2i", 0.1657, 0.2555, 0.1638], ["O", "2i", 0.1822, 0.9041, 0.0622], ["O", "2i", 0.1574, 0.1337, 0.9128], ["O", "2i", 0.3132, 0.5727, 0.4122], ["O", "2i", 0.3305, 0.3343, 0.5604], ["O", "2i", 0.4023, 0.01, 0.8813], ["O", "2i", 0.4325, 0.6748, 0.836], ["O", "2i", 0.4559, 0.1644, 0.3514]], "relaxed_in": "r²SCAN", "starting_structure": "a measured one from the Crystallography Open Database"}, "ground_state": {"method": "r²SCAN", "program": "dft", "energy_above_hull_meV_per_atom": 0}, "notes_on_the_results": {"notes": ["A run with spin–orbit coupling can settle in several states, so it was started both afresh and from the saved density of a run without the coupling. The start from the density gives the values with the coupling, since it ended 25 meV per Pu atom below the fresh start, which had a gap of 1.39 eV. These starts can't rule out a still lower state. Each run that read the density was on the DFT code, and its time includes a repeat of the run that saved it.", "By their coarse meshes of k-points, the list's energies can be several meV off.", "The lowest orders that were compared lie within 1 meV per magnetic atom of each other, so in this method the crystal would order only below about 10 K, if at all, unless other pairs of spins couple more strongly.", "The magnetic order is undecided, since the lowest states are too close to rank with confidence. One of them has opposed spins and no net moment, and the values are for another.", "No state is clearly lower than this one, of those found from 34 collinear starts. The list's distances and energies, per Pu, are from rougher runs with fewer k-points, on the structure relaxed from parallel spins. With the two compared states relaxed and with the full k-points, the best other state lies 0.6 meV per Pu lower. That is so slight that parallel spins are shown by convention. The gap depends on the order: in r²SCAN and on the same k-points, another state, with opposed spins and no net moment, has a gap that is 0.12 eV wider. In the rougher runs, an opposed order at −0.4 meV per Pu has a gap in r²SCAN that is 0.20 eV wider than parallel spins'. The list leaves out further states, from −0.2 up."]}}